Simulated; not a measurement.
{"formula": "PtOF2", "space_group": "Pca2_1", "property": "point defect", "of": {"defect": "S on F's site", "site": ["F", "4a", 0.1644, 0.7339, 0.1675]}, "method": {"name": "HSE06 supercell at one k-point, with the atoms held where r²SCAN+rVV10 left them after a search in PBEsol, and corrected for its size", "program": "VASP 6.6.1, with our DFT code for the band gap and the permittivities, and pydefect 0.10.1 for the correction"}, "notes": ["Only the nearest neighbours are listed, so longer bonds may be left out.", "In such a compound of Pt, HSE06's gap may be too wide as well as too narrow, and the levels' depths err with it.", "The remaining notes are on the crystal's structure and ground state.", "With spin–orbit coupling a gap in r²SCAN+rVV10 is usually too narrow, so it needn't be nearer the real one than the gap without."], "caution": "Some of these results are doubtful; see the notes after them.", "values": {"host_band_gap_eV": 2.42, "stable_charges": [1, 0], "transition_levels": [{"charges": "+1/0", "above_valence_band_eV": 0.61, "below_conduction_band_eV": 1.8}]}, "structure": {"cell": {"a": 4.895, "b": 7.478, "c": 4.938}, "sites": [["Pt", "4a", 0.007, 0.1625, 0], ["O", "4a", 0.1461, 0.0721, 0.3508], ["F", "4a", 0.1541, 0.3816, 0.1218], ["F", "4a", 0.1644, 0.7339, 0.1675]], "relaxed_in": "r²SCAN+rVV10", "starting_structure": "a calculated one from the Open Quantum Materials Database"}, "ground_state": {"method": "r²SCAN+rVV10", "program": "our DFT code", "energy_above_hull_meV_per_atom": 40, "magnetic_order": "none"}, "notes_on_the_results": {"notes": ["Charges from +1 to −1 were calculated, in a supercell of 64 atoms whose images lie 9.8 Å apart. There, at one mean-value k-point, away from Γ, VASP relaxed ten defect structures with PBEsol, and then, with r²SCAN+rVV10, the best at each charge that the defect held. A relaxation stops, often at its first step in the second functional, once it is predicted to gain under 4 meV more in the first or 8 meV in the second, and that gain is counted. One that runs out of steps may have up to 50 meV left. The size correction (after Kumagai and Oba) uses a static permittivity of 4.4 to 8.6 by axis. Of two sites it is on the one that is lowest at a charge of −1, by 0.48 eV in PBEsol. Its other charges were started only there, and on another site its levels may differ.", "VASP then ran HSE06 on two of the defect's structures and on the perfect cell, with the atoms held. Those are the states that were stable in r²SCAN or might become so, and the hybrid hasn't tested any other charge. The valence-band top is the perfect cell's highest level, moved by r²SCAN's step from its k-point to the true top, and the gap of 2.4 eV is HSE06's by our DFT code. These values leave out spin–orbit coupling, which narrows the ground state's gap by 0.18 eV.", "As the Fermi level rises through the gap, the defect's charge goes from +1 to 0. (+1/0) lies 0.61 eV above the valence-band top and 1.80 eV below the conduction-band bottom. No negative state was found to be stable in the gap.", "Counting from the valence-band top, the study from r²SCAN+rVV10's energies, in the same gap, has (+1/0) at 1.07 eV.", "At a charge of 0, with one unpaired electron and 69% of the atoms' spin on one S, it has 2 Pt at 2.20 to 2.23 Å, 2 F at 2.32 to 2.49 Å and 1 O at 2.63 Å, where F had 2 Pt at 2.01 Å, 1 O at 2.62 Å and 1 F at 2.65 Å, and lies 0.4 Å off the site. At a charge of +1, it has 2 Pt at 2.18 to 2.20 Å, 2 F at 2.37 to 2.42 Å and 1 O at 2.39 Å, where F had 2 Pt at 2.01 Å, and lies 0.4 Å off the site.", "At a charge of +1, HSE06 leaves a force of 0.8 eV/Å, net of any in the perfect cell, on an atom, so that state might gain up to some tenths of an eV by relaxing.", "The remaining notes are on the crystal's structure and ground state.", "In our tests on compounds of Rh, Ir, Pd, Pt or Au with oxygen or a halogen, so narrow a gap in r²SCAN+rVV10 was typically 45 to 65% narrower than HSE06's, which may itself be too wide."], "on_the_method": {"known_error": "Only two deep acceptors' levels were checked, which were 0.06 and 0.13 eV deeper than measured."}}, "run_times": {"this_property": ["Our DFT code, r²SCAN single point, 2 runs (16 atoms): 10 s (75 k-points) and 19 s (216 k-points) on 4 vCPUs (AMD EPYC).", "Our DFT code, r²SCAN single point with band energies (16 atoms, 75 k-points, bands at 95 k-points): 14 s on 16 vCPUs (AMD EPYC).", "Our DFT code, r²SCAN single point with band energies (16 atoms, 75 k-points, bands at 28 k-points): 15 s on 4 vCPUs (AMD EPYC).", "Our DFT code, HSE06 single point with band energies (16 atoms, 96 k-points, bands at 1 k-point): 93 s on 16 vCPUs (AMD EPYC).", "Our DFT code, r²SCAN single point with band energies (16 atoms, 96 k-points, bands at 4 k-points): 16 s on 4 vCPUs (AMD EPYC).", "Our DFT code, r²SCAN DFPT Γ-point phonons, permittivity and Born charges with their ground state (16 atoms, 150 k-points, further k-points of its own for the field's response): 90 s on 16 vCPUs (AMD EPYC).", "pydefect, finite-size charge corrections, 10 runs: 2 to 3 s each on 4 vCPUs, summing to 22 s.", "Its runs, timed or not, include those on the perfect crystal, and the semilocal search for the defect's structures."]}}